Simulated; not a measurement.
{"formula": "Mg3MnTe4", "space_group": "Pmn2_1", "property": "band gap and magnetic moments under pressure", "method": {"name": "r²SCAN+rVV10, from cells of slightly less and more volume with the shape and atoms relaxed, at 0 K", "program": "dft", "known_error": "In our tests of r²SCAN on nine mostly stiff crystals without moments, the gap's dE/d ln V was on average 1.0 eV from the measured one and its dE/dP 7 meV per GPa, though a soft crystal's error per GPa can be many times that, and those tests say nothing of a magnet's slopes."}, "notes": ["The slopes leave out spin–orbit coupling, which can change them.", "The remaining notes are on the crystal's structure and ground state.", "Without a U, the gap in r²SCAN+rVV10 of a compound with moments on an open d shell can be several times too narrow.", "With spin–orbit coupling a gap in r²SCAN+rVV10 is usually too narrow, so it needn't be nearer the real one than the gap without.", "r²SCAN+rVV10 can choose the wrong magnetic order, or give one to a crystal that really has none."], "caution": "The crystal's structure or ground state is in some doubt; see the notes after the results.", "structure": {"cell": {"a": 9.067, "b": 7.847, "c": 7.399}, "sites": [["Mg", "2a", 0, 0.1649, 0], ["Mg", "4b", 0.2496, 0.3327, 0.4995], ["Mn", "2a", 0, 0.8326, 0.4994], ["Te", "2a", 0, 0.161, 0.6224], ["Te", "2a", 0, 0.8318, 0.1298], ["Te", "4b", 0.2468, 0.6688, 0.622]], "relaxed_in": "r²SCAN+rVV10", "starting_structure": "a calculated one from the Alexandria database"}, "values": {"gap_slope_with_pressure_meV_per_GPa": -31.6, "gap_slope_with_log_volume_eV": 1.26, "least_direct_gap_slope_with_log_volume_eV": 1.21, "log_moment_slope_with_log_volume": 0.03, "hydrostatic_bulk_modulus_GPa": 39.7}, "ground_state": {"method": "r²SCAN+rVV10", "program": "dft", "energy_above_hull_meV_per_atom": 14, "band_gap_eV": 2.62, "band_gap_with_spin_orbit_eV": 2.45, "magnetic_order": "antiferromagnetic"}, "notes_on_the_results": {"notes": ["With 2% less and more volume (steps of 0.02 in ln V), and the shape and atoms relaxed, in the same magnetic order, the pressure changes by +0.83 and −0.76 GPa, which is a bulk modulus of 39.7 GPa. Each 1% of volume changes a by 0.35%, b by 0.34% and c by 0.32%.", "The r²SCAN+rVV10 gap changes by −26 meV when squeezed and by +24 meV when stretched, so dE/d ln V is 1.26 eV and dE/dP is −31.6 meV per GPa.", "The least direct gap changes by −26 meV when squeezed and by +23 meV when stretched, so its dE/d ln V is 1.21 eV and its dE/dP is −30.6 meV per GPa.", "The integral of the spin density's size, which is 0.63 μB per atom, changes by −0.07% when squeezed and by +0.07% when stretched, so d ln m/d ln V is 0.03.", "The remaining notes are on the crystal's structure and ground state.", "The ground state's band edges weren't searched for again with spin–orbit coupling, so its gap with that may be too wide."]}, "run_times": {"this_property": ["r²SCAN+rVV10 relaxation in a fixed cell, 7 runs (32 atoms, 40 k-points, spin-polarised): from 35 s (1 step) to 3.9 min (4 steps) on 16 vCPUs, summing to 12 min.", "r²SCAN+rVV10 single point with band energies, 3 runs (32 atoms, 40 k-points, spin-polarised): from 38 s (bands at 11 k-points) to 82 s (bands at 41 k-points) on 16 vCPUs (AMD EPYC), summing to 2.7 min.", "Together these used 3.9 vCPU-hours."]}}